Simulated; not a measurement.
{"material": "Pmmn Cu₃Sn(100) on R-3m PdCoO₂(0001)", "family": "joints between two conductors", "design": {"substrate": "PdCoO2", "film": "Cu3Sn", "fit": 1}, "method": "One abrupt interface between two stoichiometric slabs in vacuum, at 0 K, with the film strained to the substrate. Indices are on the axes of each space group's standard setting. Each crystal was relaxed beforehand in r²SCAN+rVV10 in VASP. The learned potential PET-MAD ranked its faces and endings, and with D3 chose the arrangement, and but for magnetic metals and some other magnets set the film's thinning and inner displacements and each slab's far face, which DFT holds as they are. r²SCAN+rVV10 in our DFT code (PAW, 480 eV, dipole correction) relaxed up to 6 Å on each side of the interface, and the same atoms of each slab alone, for up to three pairs of endings. The values are those of the pair with the highest work of separation less the cost of its two cuts, which is the potential's less what the bare slabs gain in DFT.", "check_against_measurements": {"summary": "The works were compared with published values for 30 pairs. The 6 pairs of solid elements, whose values rest on estimated surface energies, were 0.27 J/m² off (root mean square), but the 24 of a metal on a carbide, nitride or boride, mostly measured as liquid drops and then raised by 28% (the median by which the solid metals' calculated surface energies exceed their liquids' measured surface tensions), were 1.3 J/m² too high on average, and their differences hardly beat predicting none (1.15 against 1.26 J/m²). The work functions of 41 faces, nearly all of elements, were 0.31 eV off, and 0.11 eV too low on average. Works between other compounds, and the distance, are unchecked. About a fifth of the library was added after this comparison: most of its magnets, ordered alloys and semimetals, every crystal of over 24 atoms, and those with Pr, Nd or a noble gas.", "properties": {"work of separation": {"bar": "missed, with an error in a change of 1.18 J/m², against a bar of 0.45 and 1.44 for predicting no change", "least_change_taken_as_resolved": "1.45 J/m²"}, "contact potential": {"bar": "missed, with an error in a change of 0.41 eV, against a bar of 0.30 and 0.82 for predicting no change", "least_change_taken_as_resolved": "0.45 eV"}}}, "warnings": ["Nothing tests how far the two crystals would react in time, or whether this interface could be grown. Other faces, endings or oxygen contents can give very different values."], "substrate": {"formula": "PdCoO2", "space_group": "R-3m", "lattice_lengths_A": [2.817, 2.817, 17.74], "face": "(0001)", "cells_in_the_ending": 1, "outer_planes_before_relaxing": "Pd, O at 2.0 Å, Co at 3.0 Å", "on_the_relaxed_bare_face": "each element's outermost atom lies at a depth of 0.0 Å for Pd, 2.0 Å for O and 3.0 Å for Co", "bare_work_function_eV": 4.5}, "film": {"formula": "Cu3Sn", "space_group": "Pmmn", "lattice_lengths_A": [4.282, 5.459, 4.757], "face": "(100)", "cells_in_the_ending": 1, "outer_planes_before_relaxing": "Cu₃Sn, Cu₃Sn at 2.1 Å", "on_the_relaxed_bare_face": "each element's outermost atom lies at a depth of 0.0 Å for Sn and 0.3 Å for Cu", "note": "The lattice lengths are the unstrained crystal's, and the bare levels the strained film's.", "bare_work_function_eV": 4.7}, "fit": "1 cell of Cu₃Sn(100) on 4 of PdCoO₂(0001), with [001] along [10-10], in 27.5 Å² and 56 atoms; the film is strained by +3.2% and +2.6% in the plane and −2.4% along its normal", "values": {"work_of_separation_J_per_m2": 4.4, "shortest_distance_across_A": 2.58, "contact_potential_eV": 0.2}, "standard_errors": {}, "definitions": {"work_of_separation_J_per_m2": "The energy to part the interface into two relaxed slabs, with the film still strained.", "shortest_distance_across_A": "The shortest distance between an atom of the substrate and one of the film.", "contact_potential_eV": "The film's work function less the substrate's, on the bare faces that join."}, "search": ["the learned potential PET-MAD, with D3's dispersion, relaxed 32 placings of 2 pairs of endings, and has a work of separation of 4.41 J/m² for this one", "PdCoO₂ ends, before relaxing and in one cell of its face, in Pd, O at 2.0 Å, Co at 3.0 Å", "Cu₃Sn ends, before relaxing and in one cell of its face, in Cu₃Sn, Cu₃Sn at 2.1 Å"], "other_endings": ["in the same DFT with PdCoO₂ ending in O, Co at 1.0 Å, O at 1.9 Å, which ranks 1.07 J/m² behind: contact potential −3.19 eV and work of separation 3.31 J/m², with a bare work function of 7.90 eV for PdCoO₂ and Cu–O nearest across (its joined cell's furthest atom, of Sn, moved 0.21 Å)"], "bonding": "shortest distance across 2.58 Å (Cu–Pd, the film's atom first); contacts within 1.17 times their covalent radii and 0.7 Å of both atoms' shortest: Cu–Pd 32.7 per nm² at 2.58–2.65 Å, Sn–Pd 10.9 per nm² at 2.63–2.64 Å", "structure": {"cell_A": [[0.0, 4.879, 0.0], [-5.634, 0.0, 0.0], [0.0, 0.0, 35.84]], "symbols": "O Co O Pd O Co O Pd O Co O Pd O Co O Pd O Co O Pd O Co O Pd O Co O Pd O Co O Pd Cu Cu Cu Sn Cu Cu Cu Sn Cu Cu Cu Sn Cu Cu Cu Sn Cu Cu Cu Sn Cu Cu Cu Sn", "substrate_atoms": 32, "positions_from_the_learned_potential_A": [[-1.41, 0.82, 6.7], [-2.82, 1.63, 7.56], [-4.22, 2.45, 8.55], [-4.22, 2.44, 10.51], [-4.22, 2.44, 12.51], [-1.41, 0.81, 13.46], [-2.82, 1.62, 14.4], [-2.82, 1.59, 16.51], [-2.82, 3.26, 6.7], [-4.23, 4.07, 7.56], [-5.63, 0.01, 8.55], [-5.63, 0.0, 10.51], [-5.63, 0.0, 12.5], [-2.82, 3.25, 13.46], [-4.23, 4.07, 14.4], [-4.25, 4.07, 16.51], [-4.22, 0.82, 6.7], [-5.63, 1.63, 7.56], [-1.41, 2.45, 8.55], [-1.41, 2.44, 10.51], [-1.41, 2.44, 12.5], [-4.23, 0.81, 13.46], [-0.0, 1.63, 14.4], [-5.63, 1.64, 16.5], [-5.63, 3.26, 6.7], [-1.41, 4.07, 7.56], [-2.82, 0.01, 8.55], [-2.81, 0.0, 10.51], [-2.82, 4.88, 12.5], [-0.0, 3.25, 13.46], [-1.41, 4.07, 14.4], [-1.38, 4.08, 16.51], [-2.81, 0.3, 28.79], [-1.27, 2.36, 28.84], [-4.36, 2.36, 28.83], [-0.0, 4.82, 29.14], [-5.63, 3.18, 26.8], [-1.33, 0.83, 26.82], [-4.3, 0.83, 26.83], [-2.82, 3.26, 26.87], [-2.82, 0.21, 24.79], [-1.37, 2.38, 24.77], [-4.26, 2.38, 24.77], [-5.63, 4.84, 24.7], [-5.63, 3.03, 22.69], [-1.48, 0.88, 22.69], [-4.15, 0.88, 22.69], [-2.81, 3.31, 22.7], [-2.81, 0.21, 20.6], [-1.36, 2.38, 20.62], [-4.27, 2.37, 20.62], [-5.63, 4.84, 20.66], [-5.63, 3.18, 18.57], [-1.35, 0.84, 18.56], [-4.28, 0.84, 18.56], [-2.82, 3.27, 18.55]], "relaxed_positions_A": [[-1.41, 0.82, 6.7], [-2.82, 1.63, 7.56], [-4.22, 2.45, 8.55], [-4.22, 2.44, 10.51], [-4.22, 2.44, 12.5], [-1.41, 0.81, 13.46], [-2.81, 1.62, 14.42], [-2.82, 1.61, 16.55], [-2.82, 3.26, 6.7], [-4.23, 4.07, 7.56], [-5.63, 0.01, 8.55], [-5.63, 0.0, 10.51], [-5.63, 0.0, 12.5], [-2.81, 3.25, 13.47], [-4.23, 4.07, 14.42], [-4.24, 4.08, 16.54], [-4.22, 0.82, 6.7], [-5.63, 1.63, 7.56], [-1.41, 2.45, 8.55], [-1.41, 2.44, 10.51], [-1.41, 2.44, 12.5], [-4.22, 0.81, 13.46], [0.0, 1.63, 14.42], [-5.63, 1.64, 16.53], [-5.63, 3.26, 6.7], [-1.41, 4.07, 7.56], [-2.82, 0.01, 8.55], [-2.81, 0.0, 10.51], [-2.81, 4.88, 12.5], [0.0, 3.25, 13.46], [-1.4, 4.07, 14.42], [-1.39, 4.08, 16.54], [-2.81, 0.29, 28.87], [-1.27, 2.35, 28.91], [-4.36, 2.34, 28.91], [-0.0, 4.8, 29.22], [-5.63, 3.16, 26.88], [-1.33, 0.82, 26.9], [-4.3, 0.81, 26.9], [-2.82, 3.25, 26.95], [-2.82, 0.2, 24.87], [-1.37, 2.36, 24.84], [-4.26, 2.36, 24.84], [-5.63, 4.82, 24.78], [-5.63, 2.98, 22.76], [-1.5, 0.89, 22.76], [-4.13, 0.89, 22.76], [-2.82, 3.31, 22.77], [-2.82, 0.19, 20.66], [-1.38, 2.36, 20.67], [-4.25, 2.36, 20.67], [-5.63, 4.83, 20.74], [-5.63, 3.18, 18.6], [-1.34, 0.83, 18.6], [-4.29, 0.83, 18.6], [-2.82, 3.28, 18.59]], "largest_force_eV_per_A": 0.013}, "run_times": ["structure search with the learned potential PET-MAD and D3 (56 atoms): 102 s on 16 vCPUs (AMD EPYC).", "r²SCAN+rVV10 relaxation of a slab in our DFT code, 5 runs (24 to 56 atoms): 30 to 133 s each on 16 vCPUs (AMD EPYC, Intel Xeon).", "r²SCAN+rVV10 single point of a slab in our DFT code, 5 runs (24 to 56 atoms): 23 to 165 s each on 16 vCPUs (AMD EPYC, Intel Xeon)."]}